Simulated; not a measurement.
{"formula": "BiSbTe3", "space_group": "R3m", "property": "point defect", "of": {"defect": "N on Te's site", "site": ["Te", "3a", 0, 0, 0.8181]}, "method": {"name": "r²SCAN+rVV10 supercell at one k-point, searched from several starting structures in PBEsol, corrected for its size, and set against HSE06's band edges", "program": "VASP 6.6.1, with our DFT code for the band edges and the permittivity, and pydefect 0.10.1 for the correction", "known_error": "Twenty-four acceptors' levels were 0.26 eV from measured ones on average, and mostly too deep; formation energies were 0.5 eV off for Schottky and Frenkel pairs, nearly all in halides, and a like calculation of neutral oxygen vacancies was 0.8 eV off."}, "notes": ["N₂ is taken as no richer than at 1000 K and 1 bar, and all else is at 0 K.", "Only the nearest neighbours are listed, so longer bonds may be left out.", "The remaining notes are on the crystal's structure and ground state.", "Without spin–orbit coupling, the gap in r²SCAN+rVV10 of a compound of Pb, Bi or Po can be far wider than the real one, as it is in PbTe and Bi₂Te₃.", "With spin–orbit coupling a gap in r²SCAN+rVV10 is usually too narrow, so it needn't be nearer the real one than the gap without."], "structure": {"cell": {"a": 4.338, "c": 31.251}, "sites": [["Bi", "3a", 0, 0, 0], ["Sb", "3a", 0, 0, 0.2046], ["Te", "3a", 0, 0, 0.3893], ["Te", "3a", 0, 0, 0.6006], ["Te", "3a", 0, 0, 0.8181]], "relaxed_in": "r²SCAN+rVV10", "starting_structure": "a calculated one from the Materials Project"}, "values": {"host_band_gap_eV": 0.64, "stable_charges": [0, -1], "transition_levels": [{"charges": "0/-1", "above_valence_band_eV": 0.0, "below_conduction_band_eV": 0.64, "kind": "shallow acceptor"}], "formation_energy_with_fermi_level_at_valence_band_top_eV": {"0": 3.11, "-1": 3.12}, "formation_energy_with_fermi_level_in_mid_gap_eV": 2.79, "growth_for_these_energies": {"favours_the_defect": "most", "chemical_potentials_from_elements_at_0_K_eV": {"N": -1.03, "Te": -0.22}, "in_equilibrium_with": ["N₂ gas at 1000 K and 1 bar", "elemental Sb", "solid Bi₂Te₃ from the Materials Project"]}}, "ground_state": {"method": "r²SCAN+rVV10", "program": "our DFT code", "energy_above_hull_meV_per_atom": 2, "magnetic_order": "none"}, "notes_on_the_results": {"notes": ["Charges from +1 to −1 were calculated, in a supercell of 50 atoms whose images lie 11.5 Å apart. There, at one mean-value k-point, away from Γ, VASP relaxed eight defect structures with PBEsol, and then, with r²SCAN+rVV10, the best at each charge that the defect held. A relaxation stops, often at its first step in the second functional, once it is predicted to gain under 4 meV more in the first or 8 meV in the second, and that gain is counted. One that runs out of steps may have up to 50 meV left. The size correction (after Kumagai and Oba) uses a static permittivity of 23 to 150 by axis, from our DFT code's perturbation theory with r²SCAN. That functional gives this crystal a direct gap of only 0.51 eV, so the permittivity is a rough one, from a coarse k-mesh that avoids the points of high symmetry. Of three sites it is on the one that is lowest at a charge of −1, by 0.29 and 0.50 eV in PBEsol. Its other charges were started only there, and on another site its levels may differ.", "Aligned by the mean electrostatic potential, HSE06's valence-band top lies 0.14 eV below r²SCAN+rVV10's, and its conduction-band bottom 0.03 eV above r²SCAN+rVV10's, whose gap is 0.47 eV with the supercell's settings. Spin–orbit coupling is left out, and may narrow that gap by up to about 1 eV. Unless it is said below, a deep level stays put while those edges move, so its depth changes by that edge's shift.", "The level (0/−1) is shallow: no deeper state of its hole was found by a search that began in PBEsol, and a hydrogen-like model with a calculated band mass of 0.19 free-electron masses binds it by under 0.01 eV.", "At a charge of −1, it has 3 Sb at 2.13 to 2.16 Å, where Te had 3 Sb at 3.01 Å, and lies 1.0 Å off the site.", "These energies put the crystal 2 meV per atom above its competing phases of other formulas, which is within the functional's error, so it is taken as level with them, which narrows the chemical potentials' range or fixes them."]}, "run_times": {"this_property": ["Our DFT code, r²SCAN single point, 2 runs (5 atoms): 9 s (64 k-points) and 10 s (338 k-points) on 4 vCPUs.", "Our DFT code, r²SCAN single point with band energies, 4 runs (5 atoms): from 8 s (144 k-points, bands at 14 k-points) to 15 s (144 k-points, bands at 88 k-points) on 4 vCPUs, summing to 39 s.", "Our DFT code, HSE06 single point with band energies (5 atoms, 100 k-points, bands at 9 k-points): 97 s on 16 vCPUs (AMD EPYC).", "Our DFT code, r²SCAN DFPT permittivity and Born charges with their ground state (5 atoms, 50 k-points): 2.5 min on 4 vCPUs (AMD EPYC).", "Our DFT code, r²SCAN DFPT Γ-point phonons with their ground state (5 atoms, 50 k-points): 6.8 min on 4 vCPUs (Intel Xeon 6975P-C).", "pydefect, finite-size charge corrections, 7 runs: 2 to 3 s each on 4 vCPUs, summing to 20 s.", "Its runs, timed or not, include those on the perfect crystal, and any on an element, but not those behind its hull of competing phases."]}}